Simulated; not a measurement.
{"step": "CNH* → CN* + H*", "face": "CoSi₂(110)", "about": "Part of a network of reactions for the thermal atomic layer deposition of CoSi2 on itself. The slab was cut from the crystal at rev-vdW-DF2's lattice (a = 5.349 Å), and is 7.6 Å thick, with its lowest 60% of atoms held and Co and Si outermost. In rev-vdW-DF2 its surface energy is 16% above that of the lowest face that was tried, (111), at chemical potentials midway between those of the film's equilibria with its two neighbouring solids. In rev-vdW-DF2's tests of this slab with Cl, CO and an adatom, a finer k-mesh than the energies' moved an energy of adsorption by up to 0.03 eV (1.8%), a wider cell (where the site was the same) by 0.02 eV (1.3%), and more held layers by 0.03 eV (1.8%), where the percentages are of those energies' mean size.", "method": "Plane-wave PAW DFT in our DFT code. rev-vdW-DF2 made the structures and vibrations, from starts that learned potentials proposed, and r²SCAN+rVV10, optB88-vdW and RPBE are single points on those structures. optB88-vdW is close kin to rev-vdW-DF2, so their agreement shows little, and RPBE has no dispersion, so it binds large fragments too weakly. A star marks what is adsorbed. Each fragment is alone in its cell on a clean face, where a film that grows is crowded and rough. Energies are electronic, with no zero-point energy unless they say so. The slab is Co30Si60, with its lowest 54 atoms held, in a cell of 1.21 nm² by 25 Å, with a dipole correction. Its k-mesh is 2×2 shifted for structures and 3×3 shifted for energies, which are extrapolated from a Gaussian smearing of 0.2 eV. Each energy had a search for lower electronic states. rev-vdW-DF2's also tested for a magnet, and the other methods have spin only where it found one. Wavenumbers are with the slab held still, so by the reduced mass the stretch of a bond to one of its atoms is too low, by up to about half where that atom is much the lighter. Reactants and products are each at their lowest found, and apart, from runs that aren't among those timed here. Atoms count as bonded within 1.22 times the sum of their covalent radii plus 0.1 Å, and hollows of different stacking aren't told apart.", "search": "The learned potential PET-MAD began 18 scans and 40 guesses with the bonds half made, and refined the lowest, which it also tried at 24 other places. Another learned potential climbed from 32 copies of the lowest tops. DFT tried 2 of the lowest paths, and a lower one may exist. Moves between sites and conformers are taken to be faster than the step. One calculator jumped between all these structures, which is the likely cause of any warning on its trajectory's energy.", "known_errors": ["Against 15 barriers of small molecules on Ru, Rh, Ir and NiAl, derived from measurements (three are those of functionals that match molecular beams, one of them RPBE), the mean absolute error was 0.41 eV (46% of the mean size) in rev-vdW-DF2, 0.50 (55%) in r²SCAN+rVV10, 0.35 (39%) in optB88-vdW and 0.16 (18%) in RPBE. On average rev-vdW-DF2 put the 7 from the gas 0.56 eV (77%) too low, the 5 splittings on the surface 0.29 eV (31%) too low and the 3 recombinations 0.28 eV (22%) too high. In rev-vdW-DF2, 29 differences between them of over 0.2 eV (0.87 on average) were 58% off, and 86% had the right sign. So rev-vdW-DF2 missed our pass mark (0.2 eV and 25%, with differences under 50% off and 85% right in sign). RPBE met it. Trends between faces are barely tested. No measured case had a halogen, a precursor or a large ligand, or was on Mo or a silicide.", "A random 162 steps were searched again on PET-MAD alone, about three times as hard and from another seed. In rev-vdW-DF2 its top was over 0.1 eV lower (about 14% of a typical barrier) in 24, and that much higher in 11. Only 10 of the lower ones were converged saddles that lead to the products, and those were at most 0.5 eV lower.", "As a test of the program alone, VASP made r²SCAN+rVV10 single points on the same structures for 1099 steps of smaller fragments without spin. Its barriers differed from our DFT code's by a mean 0.004 eV (0.6% of their mean size), and by at most 0.03."], "outcome": "The top is a saddle that was converged on DFT's forces, with a negative curvature along its mode. DFT relaxations from its two sides gave the structures before and after it. Those could stop at 0.05 eV/Å, so either may be a shelf and no true minimum.", "top_above_the_reactants_eV": {"rev-vdW-DF2": 0.78, "r²SCAN+rVV10": 0.65, "optB88-vdW": 0.9, "RPBE": 1.0, "range": "0.35 eV, 42% of their mean size (0.25 eV without RPBE)"}, "reaction_energy_eV": {"rev-vdW-DF2": 0.12, "r²SCAN+rVV10": -0.19, "optB88-vdW": 0.19, "RPBE": 0.44, "range": "0.63 eV, 268% of their mean size (0.38 eV without RPBE)", "signs": "differ"}, "rates": {"about": "By transition-state theory, at kT/h over the highest in free energy of the top and the two sides, with no tunnelling, diffusion or count of equivalent paths. Where two fragments meet, a constant is per site, and is to be multiplied by both coverages. The adsorbate's atoms vibrate harmonically on a rigid slab, with imaginary modes and those under 50 cm⁻¹ raised to that, which understates the entropy of what is loosely bound.", "°C": [200, 300, 400], "forward": {"rev-vdW-DF2_zero_point_change_to_the_top_eV": -0.18, "rev-vdW-DF2_prefactor_over_the_top_at_300_°C_per_s": "1.2e+12", "log10_rate_constant_per_s": {"rev-vdW-DF2": [5.7, 6.8, 7.6], "r²SCAN+rVV10": [7.0, 7.9, 8.6], "optB88-vdW": [4.4, 5.8, 6.8], "RPBE": [3.4, 4.9, 6.0], "range": [3.6, 3.0, 2.6], "range_without_RPBE": [2.6, 2.1, 1.8]}}, "backward": {"rev-vdW-DF2_zero_point_change_to_the_top_eV": -0.1, "rev-vdW-DF2_prefactor_over_the_top_at_300_°C_per_s": "3.0e+13", "log10_rate_constant_per_s": {"rev-vdW-DF2": [7.4, 8.6, 9.4], "r²SCAN+rVV10": [5.5, 6.9, 8.0], "optB88-vdW": [6.9, 8.2, 9.0], "RPBE": [8.5, 9.5, 10.1], "range": [3.0, 2.6, 2.1], "range_without_RPBE": [1.9, 1.7, 1.4]}}}, "in_rev-vdW-DF2": {"apart": {"CNH*": "C to 1 Co", "CN*": "C to 1 Co and 1 Si; N to 1 Co and 1 Si", "H*": "H to 1 Co and 1 Si"}, "along_the_path": {"before": {"eV_against_the_top_on_the_structures_mesh": -0.79, "parting_N2–H3_Å": 1.01, "bonded": "C to 1 Co"}, "top": {"eV_against_the_top_on_the_structures_mesh": 0.0, "parting_N2–H3_Å": 1.41, "bonded": "C to 1 Co and 1 Si"}, "after": {"eV_against_the_top_on_the_structures_mesh": -0.55, "parting_N2–H3_Å": 2.68, "bonded": "C to 1 Co and 1 Si; N to 1 Si; H to 1 Co and 1 Si"}}, "at_the_top": {"bonds_to_the_slab_Å": {"C1–Co(s)": [1.84], "C1–Si(s)": [2.39]}, "own_bonds_Å": {"C1–N2": 1.21}, "bader_charge_e": -0.61, "bader_charges_e": {"C1": 0.47, "N2": -1.19, "H3": 0.11}, "work_function_eV": {"clean": 5.09, "with_it": 5.28}, "d_band_centre_of_the_bonded_atoms_when_clean_eV": -1.17, "largest_move_of_a_slab_atom_Å": 0.17, "wavenumbers_cm-1": "1192i 99 225 323 357 395 442 903 1829", "structure_Å": "C1 0.00 0.00 1.27; N2 1.02 0.32 1.83; H3 2.18 0.57 1.06; Co(s) -1.36 -0.41 0.10; Si(s) 0.35 -1.91 -0.12"}}, "run_times": ["a search for a fragment's poses with the learned potential PET-MAD (93 atoms): 561 s on 16 vCPUs (Intel Xeon).", "a search for a step's saddles with the learned potential PET-MAD (93 atoms): 1,844 s on 16 vCPUs (AMD EPYC).", "rev-vdW-DF2 search for a saddle and its ends in our DFT code, with the learned potential PET-MAD choosing the steps (93 atoms): 814 s on 16 vCPUs (Intel Xeon).", "rev-vdW-DF2 relaxation of a slab in our DFT code (90 atoms): 25 s on 16 vCPUs (AMD EPYC).", "rev-vdW-DF2 single point on a slab in our DFT code, with a search for lower electronic states, 3 runs (90 to 93 atoms): 59 to 689 s each on 16 vCPUs (AMD EPYC, Intel Xeon).", "r²SCAN+rVV10 single point on a slab in our DFT code, with a search for lower electronic states, 2 runs (90 to 93 atoms): 132 to 177 s each on 16 vCPUs (AMD EPYC, Intel Xeon).", "optB88-vdW single point on a slab in our DFT code, with a search for lower electronic states, 2 runs (90 to 93 atoms): 49 to 154 s each on 16 vCPUs (AMD EPYC, Intel Xeon).", "RPBE single point on a slab in our DFT code, with a search for lower electronic states, 2 runs (90 to 93 atoms): 38 to 53 s each on 16 vCPUs (AMD EPYC, Intel Xeon).", "searches for saddles and their ends with a learned potential, and not DFT (93 atoms): 24 s on one shared H100.", "rev-vdW-DF2 force constants of an adsorbate by finite differences in our DFT code (93 atoms): 355 s on 16 vCPUs (AMD EPYC)."]}